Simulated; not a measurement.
{"formula": "CdGa2SeS3", "space_group": "P1", "property": "band gap", "method": {"name": "HSE06, without phonons or spin–orbit coupling, but for the values that name the coupling", "program": "dft", "known_error": "In our tests on 150 semiconductors to which it gave 1 to 4 eV, HSE06 missed the measured gap by 0.3 eV on average, and was up to about 1 eV too narrow in ionic ones."}, "values": {"band_gap_eV": 3.0, "gap_type": "direct", "valence_top_at": "Γ", "conduction_bottom_at": "Γ", "least_direct_gap_eV": 3.0, "band_gap_with_spin_orbit_eV": 2.96}, "structure": {"cell": {"a": 5.618, "b": 5.691, "c": 6.484, "alpha": 114.97, "beta": 115.03, "gamma": 90.74}, "sites": [["Cd", "1a", 0, 0, 0], ["Ga", "1a", 0.2384, 0.7434, 0.4906], ["Ga", "1a", 0.4916, 0.5056, 0.9968], ["Se", "1a", 0.5932, 0.1367, 0.7113], ["S", "1a", 0.1325, 0.6037, 0.7305], ["S", "1a", 0.3908, 0.4102, 0.2638], ["S", "1a", 0.8625, 0.8572, 0.2643]], "relaxed_in": "r²SCAN", "starting_structure": "a calculated one from the Open Quantum Materials Database"}, "ground_state": {"method": "r²SCAN", "program": "dft", "energy_above_hull_meV_per_atom": 3, "band_gap_eV": 2.47, "magnetic_order": "none"}, "notes_on_the_results": {"notes": ["The gap with spin–orbit coupling is HSE06's, less the 0.04 eV that the coupling takes from the gap in r²SCAN on this structure."]}, "run_times": {"this_property": ["HSE06 single point with band energies (7 atoms, 4×4×4 k-mesh, bands at 2 k-points): 29 s on 16 vCPUs (Intel Xeon).", "r²SCAN+SOC single point with band energies (7 atoms, 4×4×4 k-mesh, with a search for the band edges over many further k-points): 32 s on 16 vCPUs (Intel Xeon).", "Together these used 16 vCPU-minutes.", "Of these, the runs added for a study of the band edges with spin–orbit coupling (methods run: r²SCAN+SOC) used 8.5 vCPU-minutes.", "A calculation may also rest on runs that weren't added for it."]}}